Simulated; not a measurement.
{"material": "amorphous SiO₂/largely crystalline HfO₂ with an oxide layer of 50% Sc and 50% Ta, at 10.9×10¹⁴ cations/cm²", "family": "thinner and thicker dipole layers between amorphous silica and largely crystalline hafnia", "design": {"dopant": "Ta", "codopant": "Sc", "share": 50, "cations": 12}, "added_cations_1e14_per_cm2": {"Sc": 5.44, "Ta": 5.44}, "method": "Learned potentials made this structure. NEP89 quenched the two films, and PET-MAD relaxed them, and then, with every mass set to 25 u, melted the middle of the stack at 5000 K, held it at 3200 K for 4.5 ps, cooled it to 1400 K in 9 ps and then to 100 K, and relaxed it. r²SCAN at 500 eV (PAW, Γ point, dipole correction) then relaxed it for up to 12 steps, towards 0.12 eV/Å. Atoms tagged 0 stayed where the potentials put them, and those tagged 2 moved as one body. The undoped stacks' and crystalline oxides' values were calculated beforehand in the DFT code, with the same PAW files. A threshold shift is the vacuum step of a blank, which is the same stack with a layer of HfO₂, less this stack's. The blank's layer has as many cations as this one. What HSE06 adds to the blank is taken from a blank with eight. No cell was tested for whether bonds still join the silica to the hafnia.", "check_against_measurements": "At this dose the method failed its check. With La, Al and Y, mean shifts from the blank were 0.37 V off, where predicting no shift gives 0.29, though the three came out in the measured order. From the stack with no layer, which wasn't the check's zero, they were 0.20 V off. The measured values were interpolated or scaled from other doses, and the other elements and quantities are unchecked at this one. Measured with Sc alone, in other stacks: −0.05 V for a whole film of its oxide, with fixed charge taken out (Adachi et al., ECS Transactions 11(4), 157, 2007). Measured with Ta alone, in other stacks: about +0.1 V from a cap of unknown dose (Sato et al., VLSI Symposium 2008).", "limits": "There is no silicon channel, gate metal or fixed charge, and the layer was put at the interface by hand. The potentials have no explicit long-range electrostatics. PET-MAD's energies favour large dipoles more than r²SCAN's do, so it probably exaggerates differences between layers. The slab's free faces can set its gap. The melt's height is fixed by an assumed volume for each oxide, which the added thickness mostly repeats.", "note": "This is one small glass. Its step scatters from glass to glass by 0.6 to 1.2 V, depending on the layer, so only the mean of many is a prediction. A state's shares are as the DFT code divides it among the atoms, and another division would give other shares.", "zero_of_the_shifts": "The blank only adds HfO₂ to HfO₂, which should shift nothing, yet its vacuum step lies 0.41 ± 0.05 V from that of the stack with no layer, for an unknown cause. So the zero of these shifts is unsure by about that much, and those from the blank were mostly more negative than the measured ones. This layer's mean shift is negative from the blank and positive from the stack with no layer, so the calculation doesn't show which way it moves a threshold.", "threshold_shift_of_all_cells_V": {"mean": -0.111, "standard_error": 0.075, "cells": 128, "mean_from_the_stack_with_no_layer": 0.299}, "r2SCAN": {"vacuum_step_hafnia_less_silica_eV": -1.188, "slab_gap_eV": 3.867, "highest_filled_state_shares": {"O": 0.96, "Si": 0.0, "Hf": 0.04, "Ta": 0.0, "Sc": 0.0}, "lowest_empty_state_shares": {"O": 0.29, "Si": 0.0, "Hf": 0.04, "Ta": 0.3, "Sc": 0.37}, "threshold_shift_V": -0.857, "largest_force_left_eV_per_angstrom": 0.091, "dopants": {"Sc": {"effective_coordination_number": 4.61, "oxygen_bond_angstrom": 2.072, "share_of_its_oxygens_on_Si": 0.38, "share_of_its_oxygens_on_Hf": 0.46}, "Ta": {"effective_coordination_number": 4.39, "oxygen_bond_angstrom": 1.894, "share_of_its_oxygens_on_Si": 0.19, "share_of_its_oxygens_on_Hf": 0.5}}, "Si_O_Si_bridges": 41, "oxygens_on_one_Si": 14, "O_O_bonds": 0}, "structure_from_the_learned_potentials": {"cell_angstrom": [10.5, 10.5, 31.0], "elements": "O O O O Si O O Si O O O Si O O Si O O Si O O O O O O O O O O Si O Si O Si O O Si O Si O O O O Si O Si O O Si O O Si Si Si O O Si O O O O O Si Si O Si Si O Si Si Si O O O O O O O O O O Hf Hf Hf Hf Hf O Hf O O Hf Hf O O O O O O O O Hf O O O Hf Hf O Hf O O Hf Hf O Hf O O Hf O O O O O O Hf O O Hf Hf Hf O O Hf Hf Hf O Hf O O O O O O O O O O O Ta O O O O Ta Sc O Ta O Ta O O Sc Ta O O O O O Sc O O Sc O Sc O O O O Ta O O Sc", "tags": "010000101011000010001100101101100111011101101010101010001111111000110110212121212221211122121222221122121221111222212111122112112111222211111221111111111111111111111111111111111111", "positions_angstrom": [[1.927, 1.31, 7.895], [8.387, 1.973, 11.343], [3.949, 4.829, 6.124], [0.362, 1.265, 5.774], [1.901, 1.433, 6.263], [4.692, 8.739, 5.64], [1.249, 8.215, 17.003], [2.369, 4.428, 6.254], [1.562, 1.43, 12.686], [0.579, 6.617, 7.698], [2.139, 5.376, 15.005], [3.022, 4.126, 15.43], [9.398, 4.539, 7.475], [5.057, 4.369, 8.325], [8.849, 8.543, 6.32], [2.846, 0.21, 5.748], [7.834, 4.677, 14.327], [0.757, 1.27, 9.012], [10.086, 7.746, 5.599], [2.122, 8.178, 6.119], [7.419, 10.163, 14.969], [6.306, 5.305, 10.275], [7.41, 8.107, 5.687], [7.438, 3.297, 8.701], [5.562, 2.695, 10.342], [5.612, 6.641, 6.934], [4.997, 7.842, 9.707], [1.457, 6.393, 11.64], [5.364, 5.053, 6.894], [3.093, 4.28, 17.121], [4.689, 1.375, 10.699], [6.166, 9.104, 7.758], [8.04, 3.655, 7.223], [3.152, 1.861, 10.621], [0.121, 5.052, 9.834], [8.619, 8.506, 9.468], [9.86, 1.13, 8.207], [0.408, 9.412, 10.946], [9.776, 10.203, 11.889], [0.686, 2.332, 10.192], [2.357, 2.89, 5.701], [8.199, 10.074, 9.819], [6.077, 6.907, 10.529], [6.804, 4.389, 6.413], [1.815, 2.353, 11.394], [1.598, 4.3, 7.71], [1.54, 8.909, 11.96], [5.981, 8.136, 6.451], [7.442, 10.242, 12.398], [1.528, 5.65, 5.5], [4.896, 7.58, 13.391], [9.491, 1.085, 6.62], [6.119, 3.904, 9.454], [8.904, 10.156, 6.168], [3.611, 9.394, 7.946], [0.962, 7.053, 6.181], [2.199, 2.695, 15.388], [10.035, 8.238, 10.242], [7.523, 7.558, 10.184], [1.006, 10.357, 9.812], [1.71, 3.914, 11.78], [8.378, 0.408, 11.213], [1.706, 7.503, 12.754], [8.875, 8.168, 7.894], [4.966, 9.235, 8.837], [0.256, 5.11, 8.213], [4.455, 4.002, 14.758], [5.33, 6.702, 16.253], [3.306, 9.262, 6.347], [0.582, 5.046, 11.419], [5.045, 0.088, 9.745], [8.444, 2.309, 6.4], [2.614, 6.62, 25.438], [2.283, 0.045, 21.684], [2.61, 1.371, 25.441], [6.4, 7.512, 21.429], [6.112, 9.06, 25.497], [10.098, 0.102, 21.697], [4.359, 1.41, 23.487], [7.825, 1.193, 19.154], [9.613, 5.249, 23.967], [4.362, 2.664, 25.071], [0.863, 7.912, 25.069], [5.514, 3.858, 18.386], [7.861, 7.913, 25.069], [1.522, 4.857, 19.432], [2.617, 6.324, 20.368], [6.218, 2.298, 21.426], [7.861, 1.413, 23.486], [0.862, 2.662, 25.07], [0.566, 1.79, 21.561], [2.613, 9.061, 25.501], [7.988, 3.375, 16.935], [0.864, 4.134, 23.681], [0.858, 1.412, 23.485], [2.613, 3.812, 25.499], [9.611, 6.617, 25.439], [7.86, 6.663, 23.484], [10.117, 1.139, 16.863], [0.931, 8.939, 21.275], [6.11, 6.619, 25.439], [9.612, 3.808, 25.492], [5.317, 2.54, 16.952], [2.615, 10.499, 23.972], [0.825, 1.343, 14.523], [6.112, 1.37, 25.441], [6.112, 5.249, 23.968], [8.488, 7.693, 13.821], [9.491, 2.84, 21.625], [7.693, 3.644, 21.375], [2.975, 0.828, 19.778], [7.862, 9.386, 23.681], [6.112, 10.499, 23.971], [9.613, 9.057, 25.492], [6.113, 3.811, 25.496], [6.187, 0.609, 20.228], [4.36, 6.66, 23.482], [4.261, 4.594, 19.742], [6.049, 4.796, 21.918], [2.891, 5.041, 21.894], [1.215, 10.178, 19.324], [4.362, 4.134, 23.682], [4.362, 7.911, 25.069], [6.057, 10.1, 21.922], [10.098, 3.021, 18.905], [7.863, 2.664, 25.07], [8.005, 8.117, 17.871], [4.7, 8.468, 21.654], [4.362, 9.384, 23.682], [4.407, 9.875, 20.153], [4.728, 8.714, 18.298], [4.318, 3.557, 21.439], [9.614, 10.499, 23.969], [0.866, 9.385, 23.682], [2.613, 5.249, 23.969], [7.862, 4.135, 23.68], [9.002, 5.336, 21.689], [6.578, 9.335, 18.915], [2.505, 2.456, 20.992], [2.728, 7.941, 21.784], [1.059, 7.46, 19.967], [9.613, 1.367, 25.442], [0.861, 6.66, 23.484], [9.434, 9.389, 17.7], [2.14, 1.99, 18.244], [4.231, 7.395, 19.714], [8.685, 9.509, 13.805], [3.217, 7.518, 13.462], [5.316, 9.084, 13.601], [3.884, 7.293, 16.764], [9.787, 2.432, 14.196], [1.416, 3.793, 18.0], [8.858, 5.102, 17.916], [4.553, 0.738, 15.043], [5.857, 0.458, 13.822], [10.274, 10.061, 14.547], [8.89, 2.053, 17.9], [8.326, 6.8, 19.358], [0.728, 7.35, 14.032], [6.311, 3.6, 15.3], [0.756, 9.92, 17.444], [3.667, 10.318, 17.863], [5.544, 6.961, 12.058], [6.193, 7.939, 16.898], [1.82, 0.21, 16.04], [8.639, 6.592, 16.666], [3.53, 1.398, 16.588], [7.314, 4.081, 19.377], [9.833, 4.946, 12.484], [2.152, 7.224, 15.536], [4.734, 1.956, 19.553], [9.283, 5.985, 14.368], [6.822, 2.174, 13.963], [5.0, 0.966, 12.213], [0.109, 4.661, 16.974], [5.83, 5.307, 16.937], [8.203, 6.995, 21.34], [9.503, 8.192, 21.666], [5.385, 6.662, 14.649], [8.503, 3.2, 13.022]]}, "structure_after_r2SCAN": {"cell_angstrom": [10.5, 10.5, 31.0], "elements": "O O O O Si O O Si O O O Si O O Si O O Si O O O O O O O O O O Si O Si O Si O O Si O Si O O O O Si O Si O O Si O O Si Si Si O O Si O O O O O Si Si O Si Si O Si Si Si O O O O O O O O O O Hf Hf Hf Hf Hf O Hf O O Hf Hf O O O O O O O O Hf O O O Hf Hf O Hf O O Hf Hf O Hf O O Hf O O O O O O Hf O O Hf Hf Hf O O Hf Hf Hf O Hf O O O O O O O O O O O Ta O O O O Ta Sc O Ta O Ta O O Sc Ta O O O O O Sc O O Sc O Sc O O O O Ta O O Sc", "tags": "010000101011000010001100101101100111011101101010101010001111111000110110212121212221211122121222221122121221111222212111122112112111222211111221111111111111111111111111111111111111", "positions_angstrom": [[1.927, 1.31, 7.895], [8.474, 2.009, 11.234], [3.949, 4.829, 6.124], [0.362, 1.265, 5.774], [1.901, 1.433, 6.263], [4.692, 8.739, 5.64], [1.462, 8.191, 16.901], [2.369, 4.428, 6.254], [1.678, 1.436, 12.639], [0.579, 6.617, 7.698], [2.352, 5.342, 14.765], [3.2, 4.086, 15.23], [9.398, 4.539, 7.475], [5.057, 4.369, 8.325], [8.849, 8.543, 6.32], [2.846, 0.21, 5.748], [7.981, 4.699, 14.196], [0.757, 1.27, 9.012], [10.086, 7.746, 5.599], [2.122, 8.178, 6.119], [7.597, 10.163, 14.889], [6.36, 5.311, 10.222], [7.41, 8.107, 5.687], [7.438, 3.297, 8.701], [5.59, 2.698, 10.346], [5.612, 6.641, 6.934], [4.999, 7.828, 9.679], [1.609, 6.397, 11.574], [5.364, 5.053, 6.894], [3.32, 4.297, 16.904], [4.732, 1.366, 10.677], [6.166, 9.104, 7.758], [8.04, 3.655, 7.223], [3.197, 1.825, 10.535], [0.165, 5.054, 9.827], [8.647, 8.507, 9.46], [9.86, 1.13, 8.207], [0.461, 9.4, 10.897], [9.861, 10.256, 11.813], [0.708, 2.311, 10.206], [2.357, 2.89, 5.701], [8.254, 10.079, 9.762], [6.101, 6.9, 10.475], [6.804, 4.389, 6.413], [1.901, 2.347, 11.346], [1.598, 4.3, 7.71], [1.596, 8.904, 11.91], [5.981, 8.136, 6.451], [7.538, 10.274, 12.309], [1.528, 5.65, 5.5], [5.003, 7.576, 13.329], [9.491, 1.085, 6.62], [6.126, 3.902, 9.445], [8.904, 10.156, 6.168], [3.611, 9.394, 7.946], [0.962, 7.053, 6.181], [2.346, 2.676, 15.284], [10.057, 8.224, 10.242], [7.54, 7.57, 10.158], [1.037, 10.331, 9.748], [1.86, 3.92, 11.681], [8.453, 0.448, 11.126], [1.818, 7.506, 12.699], [8.875, 8.168, 7.894], [4.966, 9.235, 8.837], [0.256, 5.11, 8.213], [4.615, 3.886, 14.546], [5.522, 6.659, 16.148], [3.306, 9.262, 6.347], [0.723, 5.05, 11.373], [5.092, 0.08, 9.734], [8.444, 2.309, 6.4], [3.008, 6.666, 25.22], [2.66, 0.06, 21.49], [3.004, 1.417, 25.222], [6.765, 7.531, 21.215], [6.506, 9.106, 25.278], [10.464, 0.134, 21.522], [4.753, 1.456, 23.268], [8.161, 1.216, 18.96], [10.006, 5.295, 23.748], [4.756, 2.71, 24.852], [1.257, 7.958, 24.85], [5.921, 3.777, 18.243], [8.255, 7.959, 24.85], [1.876, 4.844, 19.304], [2.983, 6.356, 20.165], [6.569, 2.326, 21.189], [8.255, 1.459, 23.267], [1.256, 2.708, 24.851], [0.938, 1.811, 21.328], [3.006, 9.107, 25.282], [8.257, 3.404, 16.786], [1.257, 4.18, 23.462], [1.252, 1.458, 23.266], [3.006, 3.858, 25.28], [10.004, 6.663, 25.22], [8.253, 6.709, 23.265], [10.453, 1.191, 16.623], [1.295, 8.949, 21.087], [6.504, 6.666, 25.22], [10.006, 3.854, 25.273], [5.59, 2.543, 16.758], [3.008, 10.545, 23.753], [0.945, 1.324, 14.479], [6.506, 1.417, 25.222], [6.506, 5.295, 23.749], [8.627, 7.727, 13.634], [9.892, 2.88, 21.481], [8.074, 3.644, 21.209], [3.331, 0.827, 19.605], [8.255, 9.432, 23.462], [6.506, 10.546, 23.752], [10.006, 9.103, 25.273], [6.506, 3.857, 25.277], [6.537, 0.603, 20.014], [4.754, 6.707, 23.263], [4.663, 4.573, 19.54], [6.455, 4.826, 21.711], [3.286, 5.082, 21.689], [1.524, 10.205, 19.179], [4.756, 4.18, 23.463], [4.755, 7.957, 24.85], [6.438, 10.11, 21.709], [10.424, 2.971, 18.731], [8.256, 2.71, 24.851], [8.28, 8.175, 17.628], [5.068, 8.474, 21.467], [4.756, 9.43, 23.463], [4.759, 9.875, 19.963], [5.014, 8.733, 18.11], [4.689, 3.586, 21.263], [10.007, 10.545, 23.75], [1.26, 9.431, 23.464], [3.006, 5.295, 23.75], [8.255, 4.182, 23.461], [9.372, 5.37, 21.455], [6.885, 9.38, 18.656], [2.916, 2.475, 20.824], [3.091, 7.947, 21.588], [1.431, 7.492, 19.758], [10.006, 1.413, 25.223], [1.255, 6.706, 23.266], [9.694, 9.481, 17.526], [2.431, 2.005, 18.11], [4.61, 7.399, 19.532], [8.843, 9.536, 13.682], [3.326, 7.577, 13.406], [5.505, 9.05, 13.531], [4.092, 7.261, 16.682], [9.889, 2.376, 14.089], [1.702, 3.81, 17.862], [9.118, 5.157, 17.731], [4.748, 0.666, 14.978], [6.023, 0.446, 13.728], [10.448, 10.009, 14.44], [9.202, 2.066, 17.688], [8.648, 6.876, 19.111], [0.861, 7.311, 13.986], [6.476, 3.616, 15.134], [1.048, 9.921, 17.298], [3.913, 10.317, 17.7], [5.574, 6.916, 11.992], [6.432, 7.888, 16.725], [2.09, 0.155, 15.879], [8.899, 6.626, 16.417], [3.766, 1.435, 16.457], [7.727, 4.118, 19.209], [10.0, 4.94, 12.444], [2.335, 7.147, 15.452], [5.1, 1.922, 19.298], [9.412, 6.04, 14.281], [6.983, 2.156, 13.835], [5.038, 0.957, 12.189], [0.382, 4.725, 16.875], [6.068, 5.268, 16.787], [8.569, 7.016, 21.113], [9.874, 8.203, 21.454], [5.48, 6.603, 14.546], [8.659, 3.22, 12.915]]}, "run_times": ["melt and quench of 2 cells with the learned potential PET-MAD, 64 runs (180 atoms): 2,666 to 7,675 s each on 4 vCPUs (AMD EPYC, Intel Xeon).", "r²SCAN relaxation, 128 runs (180 atoms): 144 to 955 s each on 16 vCPUs (AMD EPYC, Intel Xeon).", "HSE06 single point, 4 runs (180 atoms): 532 to 933 s each on 16 vCPUs (AMD EPYC)."]}